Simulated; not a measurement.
{"formula": "Rb3LiHg2F9", "space_group": "P-3m1", "property": "band gap", "method": {"name": "HSE06, without phonons or spin–orbit coupling", "program": "dft", "known_error": "In our tests HSE06 and r²SCAN disagreed on which magnets are half-metals, as on Co₂MnSi and Co₂FeSi, and we have no test of one spin's gap against measurement."}, "notes": ["HSE06 exaggerates a metal's splitting of the spins, and can make a half-metal of one that really has no such gap, or no moments.", "The calculation keeps the crystal's symmetry, so it could miss a gap that needs orbitals or charges to order, or atoms to pair.", "The remaining notes are on the crystal's structure and ground state.", "Without a U, r²SCAN can turn an insulating oxide or halide with moments into a metal.", "r²SCAN can give a metal moments that are too large, or that the real one lacks, and can choose the wrong order."], "caution": "The crystal's structure or ground state is in some doubt; see the notes after the results.", "values": {"band_gap_eV": 0.0, "gap_of_one_spin_eV": 4.42, "sizes_of_the_largest_moments_within_atomic_spheres_μB": {"Hg": 0.17, "F": 0.12}}, "structure": {"cell": {"a": 6.099, "c": 7.522}, "sites": [["Rb", "1a", 0, 0, 0], ["Rb", "2d", "1/3", "2/3", 0.3452], ["Li", "1b", 0, 0, 0.5], ["Hg", "2d", "1/3", "2/3", 0.8156], ["F", "3e", 0.5, 0, 0], ["F", "6i", 0.1582, 0.8418, 0.6605]], "relaxed_in": "r²SCAN", "starting_structure": "a calculated one from the Alexandria database"}, "ground_state": {"method": "r²SCAN", "program": "dft", "energy_above_hull_meV_per_atom": 0, "band_gap_eV": 0.0, "band_gap_with_spin_orbit_eV": 0.0, "magnetic_order": "ferromagnetic", "kind_of_order_is_decided_in_this_method": false}, "notes_on_the_results": {"notes": ["It is a half-metal in HSE06: the majority spin has a gap of 4.42 eV, with the Fermi level about 0.7 eV above the gap's lower edge.", "In r²SCAN it is a half-metal too.", "The remaining notes are on the crystal's structure and ground state.", "The magnetic order is undecided, since the lowest states are too close to rank with confidence.", "The Hg ions lie on a symmetry axis and, by a rough count from the net moment, may have their d level partly filled, and no run started from a Jahn–Teller distortion that alternates from ion to ion. So r²SCAN could have missed a gap that needs such a distortion, or an order of the orbitals or charges.", "The ground state's Fermi level lies about 0.2 eV below a gap of about 2.7 eV, with 1 hole between them for every 15 atoms."]}, "run_times": {"this_property": ["HSE06 single point with band energies (15 atoms, 100 k-points, bands at 4 k-points, spin-polarised): 52 s on 16 vCPUs (AMD EPYC)."]}}